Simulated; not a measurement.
{"material": "amorphous Y₄₀Al₃₀Hf₁₇Ta₁₃ oxide", "family": "amorphous high-κ oxides", "design": {"base": "Y", "second": "Al", "second_percent": 30, "third": "Hf", "third_percent": 17, "fourth": "Ta", "fourth_percent": 13, "nitrogen": 0}, "nominal_atomic_percent": {"Al": 11.05, "Hf": 6.26, "O": 63.17, "Ta": 4.79, "Y": 14.73}, "method": "One cell of this glass, which learned potentials quenched from the melt and DFT then relaxed. One cell's values scatter about the glass's. Springs kept the hot anions from pairing. So fast a quench leaves more disorder than a real glass has, and the composition may really crystallise or unmix. VASP then calculated the cells in r²SCAN+rVV10 at one k-point, without spin. A cell counts as relaxed if no force is over 0.15 eV/Å. A learned potential proposes how the ions follow a strain or a field, and directions in which it slides are pinned. That can leave one cell's modulus a fifth too high. The moduli are Voigt's averages, an upper bound. Neighbours are counted within 1.32 times the cation's usual distance to its three nearest anions, and their means are over the cations. The mean bond length averages each kind of bond's median. The formation energy is from the elements' crystals and molecules, whose runs had their own cutoff and k-meshes, with no correction. The electrons' responses are plain r²SCAN's. The spectrum is of independent electrons on a finer mesh, with the empty bands raised by HSE06's shift. Tauc's line is fitted where α is 30,000 to 200,000 per cm, and no gap is given where it ends well below the cells' lowest transitions. The index is at 633 nm, from ε∞ in a finite field, with that spectrum's dispersion.", "check_against_measurements": {"summary": "Against measurements on dense films and bulk glasses of oxides and oxynitrides, this method's mean error, and its root-mean-square error in a change, were: density 1% low and 5% (45 cases); Young's modulus 18% low and 21% (29 cases); index 1% high and 3% (34 cases); dielectric constant κ 3% low and 37% (76 cases); Tauc gap 13% low and 23% (31 cases, and 1 with no value). Over amorphous materials of all sorts, they were 1% high and 2% for 50 bond lengths, and 1% high and 13% for 53 coordination numbers. No formation energy or thermal conductivity was compared.", "properties": {"density": {"bar": "met", "least_change_taken_as_resolved": "12%"}, "Young's modulus": {"bar": "missed, with an error in a change of 21% (23% among films), against a bar of 11% and 64% for predicting no change", "least_change_taken_as_resolved": "26%"}, "refractive index": {"bar": "missed, with an error in a change of 4.1% among films, against a bar of 3.5% and 19% for predicting no change", "least_change_taken_as_resolved": "7%"}, "dielectric constant κ": {"bar": "missed, with an error in a change of 37% (45% among films), against a bar of 15% and 90% for predicting no change", "least_change_taken_as_resolved": "57%"}, "Tauc gap": {"bar": "missed, with an error in a change of 23%, against a bar of 9% and 39% for predicting no change", "least_change_taken_as_resolved": "26%"}, "mean bond length": {"bar": "missed, with an error in a change of 2.7% among films, against a bar of 2% and 22% for predicting no change", "least_change_taken_as_resolved": "4%"}, "mean coordination number": {"bar": "missed, with an error in a change of 13% (15% among films), against a bar of 10% and 69% for predicting no change", "least_change_taken_as_resolved": "17%"}}}, "atoms_in_the_cell": {"Al": 11, "Hf": 7, "O": 63, "Ta": 4, "Y": 15}, "density_g_per_cm3": 6.232, "youngs_modulus_gpa": 125.844, "mean_coordination": 6.135, "mean_bond_length_angstrom": 2.155, "formation_energy_ev_per_atom": -3.58, "static_dielectric_constant": 21.494, "refractive_index": 1.979, "tauc_gap_ev": 5.131, "bulk_modulus_gpa": 124.566, "shear_modulus_gpa": 47.252, "electronic_dielectric_constant": 3.811, "hse06_gap_between_levels_at_gamma_ev": 5.199, "failures": [], "structure_from_the_learned_potential": {"cubic_cell_side_angstrom": 10.759, "positions_angstrom": {"Al": [[5.2, 5.481, 2.595], [3.169, 3.16, 1.784], [2.771, 9.302, 0.001], [8.057, 4.434, 1.588], [7.623, 6.232, 8.691], [2.475, 0.09, 6.726], [9.205, 1.504, 3.086], [7.477, 2.872, 8.027], [1.494, 1.259, 3.983], [0.415, 9.817, 8.706], [6.378, 3.516, 4.045]], "Hf": [[7.523, 10.083, 1.689], [4.414, 2.425, 6.785], [8.779, 1.556, 10.227], [2.223, 8.511, 3.244], [2.661, 7.506, 6.128], [9.163, 6.955, 0.183], [10.266, 6.993, 3.176]], "O": [[2.528, 3.281, 6.567], [6.433, 1.79, 3.868], [4.231, 2.645, 0.463], [7.338, 5.702, 0.144], [3.507, 5.655, 5.95], [9.783, 10.491, 9.586], [9.034, 7.875, 4.548], [1.086, 0.523, 5.626], [1.518, 6.427, 3.086], [6.588, 1.926, 6.73], [1.745, 3.713, 0.92], [7.779, 6.876, 6.998], [1.237, 3.696, 8.621], [4.795, 6.026, 0.968], [2.47, 10.487, 3.454], [5.964, 9.797, 8.143], [3.623, 4.653, 2.676], [8.302, 10.633, 3.6], [5.978, 10.181, 4.824], [9.433, 5.961, 9.08], [2.888, 8.188, 1.364], [3.961, 1.503, 8.535], [6.679, 8.338, 2.26], [10.332, 8.831, 7.499], [3.132, 5.043, 9.772], [4.565, 4.24, 7.855], [0.582, 2.986, 4.686], [8.906, 0.89, 1.42], [5.321, 7.718, 6.392], [1.262, 5.932, 6.911], [3.652, 8.054, 4.464], [8.748, 3.48, 0.256], [8.337, 10.204, 6.242], [5.699, 6.771, 8.908], [3.215, 6.984, 8.107], [9.008, 1.8, 5.001], [9.034, 2.083, 8.235], [1.391, 0.487, 8.138], [1.021, 8.167, 5.159], [8.918, 3.297, 2.905], [0.076, 0.832, 3.06], [5.625, 0.079, 1.638], [10.271, 5.557, 4.599], [7.069, 4.569, 8.169], [7.811, 7.854, 9.664], [3.136, 9.281, 7.163], [7.359, 10.611, 10.406], [7.579, 4.298, 5.062], [5.819, 6.173, 4.059], [3.724, 0.885, 5.748], [4.96, 3.621, 5.107], [4.352, 9.059, 10.012], [8.956, 5.95, 2.053], [6.424, 4.188, 2.369], [0.066, 1.872, 10.495], [2.85, 2.27, 3.289], [6.708, 2.332, 9.569], [9.139, 8.773, 1.077], [1.2, 9.021, 10.05], [9.722, 4.074, 6.662], [0.236, 8.897, 2.805], [2.519, 0.222, 0.439], [0.286, 6.247, 0.483]], "Ta": [[7.288, 0.7, 5.309], [4.779, 8.338, 8.064], [9.464, 3.868, 4.829], [2.679, 5.001, 7.9]], "Y": [[0.309, 2.354, 7.021], [5.299, 0.668, 10.193], [5.818, 5.493, 6.311], [5.92, 7.668, 0.277], [10.189, 9.786, 4.917], [2.421, 5.971, 1.0], [4.512, 0.521, 3.512], [8.166, 9.532, 8.378], [2.408, 4.376, 4.557], [5.378, 4.402, 9.991], [2.235, 1.985, 9.952], [6.742, 8.078, 4.521], [0.115, 10.42, 1.002], [10.693, 4.209, 10.324], [9.956, 6.684, 6.721]]}}, "structure_relaxed_by_dft": {"cubic_cell_side_angstrom": 10.711, "positions_angstrom": {"Al": [[5.179, 5.448, 2.602], [3.156, 3.138, 1.793], [2.758, 9.268, 10.707], [7.981, 4.378, 1.6], [7.592, 6.221, 8.68], [2.483, 0.109, 6.726], [9.133, 1.474, 3.085], [7.43, 2.867, 7.974], [1.473, 1.271, 3.986], [0.436, 9.743, 8.677], [6.361, 3.474, 4.031]], "Hf": [[7.496, 10.036, 1.654], [4.374, 2.43, 6.727], [8.736, 1.554, 10.165], [2.262, 8.487, 3.225], [2.727, 7.492, 6.073], [9.003, 6.913, 0.247], [10.29, 6.893, 3.035]], "O": [[2.491, 3.283, 6.539], [6.416, 1.752, 3.839], [4.193, 2.629, 0.451], [7.24, 5.662, 0.119], [3.512, 5.622, 5.903], [9.772, 10.429, 9.57], [9.074, 7.781, 4.493], [1.089, 0.526, 5.629], [1.615, 6.396, 3.122], [6.531, 1.916, 6.699], [1.721, 3.711, 0.951], [7.781, 6.916, 7.012], [1.207, 3.71, 8.594], [4.762, 5.99, 0.982], [2.426, 10.459, 3.418], [5.972, 9.786, 8.077], [3.607, 4.628, 2.677], [8.243, 10.565, 3.566], [5.939, 10.112, 4.807], [9.406, 5.95, 9.147], [2.977, 8.158, 1.346], [3.908, 1.468, 8.461], [6.651, 8.279, 2.24], [10.308, 8.786, 7.454], [3.073, 5.048, 9.744], [4.537, 4.217, 7.832], [0.572, 2.929, 4.651], [8.856, 0.903, 1.408], [5.3, 7.673, 6.344], [1.272, 5.939, 6.833], [3.731, 8.085, 4.417], [8.693, 3.475, 0.254], [8.316, 10.103, 6.177], [5.661, 6.746, 8.883], [3.219, 6.956, 8.059], [8.959, 1.778, 4.984], [8.964, 2.026, 8.153], [1.384, 0.479, 8.133], [1.101, 8.187, 5.123], [8.853, 3.259, 2.89], [0.05, 0.793, 3.071], [5.563, 0.012, 1.592], [10.317, 5.482, 4.493], [7.06, 4.57, 8.116], [7.727, 7.847, 9.663], [3.158, 9.256, 7.141], [7.339, 10.584, 10.335], [7.554, 4.271, 5.051], [5.824, 6.132, 4.053], [3.706, 0.88, 5.695], [4.947, 3.596, 5.085], [4.321, 9.085, 9.924], [8.762, 5.911, 2.11], [6.359, 4.124, 2.355], [0.051, 1.922, 10.408], [2.825, 2.263, 3.287], [6.668, 2.354, 9.519], [9.088, 8.748, 1.102], [1.214, 8.903, 9.998], [9.69, 4.089, 6.627], [0.279, 8.812, 2.747], [2.433, 0.218, 0.448], [0.187, 6.272, 0.793]], "Ta": [[7.245, 0.672, 5.306], [4.787, 8.327, 8.017], [9.436, 3.834, 4.794], [2.656, 4.989, 7.856]], "Y": [[0.287, 2.329, 7.013], [5.278, 0.678, 10.122], [5.803, 5.467, 6.277], [5.781, 7.687, 0.305], [10.18, 9.723, 4.844], [2.426, 5.949, 1.026], [4.485, 0.477, 3.486], [8.166, 9.467, 8.326], [2.322, 4.406, 4.511], [5.361, 4.416, 9.953], [2.215, 2.001, 9.903], [6.768, 8.036, 4.485], [0.126, 10.366, 1.012], [10.643, 4.223, 10.329], [9.931, 6.689, 6.594]]}}, "run_times": ["melt and quench on the learned potential PET-MAD-S 1.6 (with VASP's single points, to correct its pressure), 6 runs (98 to 103 atoms): 6,567 to 7,632 s each on 4 vCPUs (AMD EPYC).", "r²SCAN+rVV10 relaxation in VASP, 6 runs (98 to 103 atoms): 430 to 811 s each on 16 vCPUs (AMD EPYC, Intel Xeon).", "r²SCAN response to a field in VASP, 4 runs (98 to 103 atoms): 870 to 2,704 s each on 16 vCPUs (AMD EPYC, Intel Xeon).", "r²SCAN+rVV10 force constants in VASP, 4 runs (98 to 103 atoms): 635 to 892 s each on 16 vCPUs (AMD EPYC).", "r²SCAN+rVV10 elastic constants in VASP, 6 runs (98 to 103 atoms): 757 to 1,042 s each on 16 vCPUs (AMD EPYC, Intel Xeon).", "HSE06 levels in VASP, 4 runs (98 to 103 atoms): 199 to 292 s each on 16 vCPUs (AMD EPYC, Intel Xeon).", "r²SCAN optical spectrum in VASP, 4 runs (98 to 103 atoms): 674 to 1,210 s each on 16 vCPUs (AMD EPYC, Intel Xeon)."]}